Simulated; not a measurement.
{"property": "capture of carriers at a defect's level", "host": "silicon", "formula": "Si", "space_group": "Fd-3m", "defect": "S on a site of Si next to Sn on a site of Si", "symbol": "S_Si–Sn_Si", "level": "(+2/+1)", "series": ["Capture at the levels of S_Si–Sn_Si in silicon", "Capture at the (+2/+1) level of S_Si in silicon, alone and with a neighbouring defect", "Capture at the (+2/+1) level of Sn_Si in silicon, alone and with a neighbouring defect"], "method": "Every value is calculated by DFT, and not measured, in our plane-wave PAW DFT code. Each is under its method's name: the screened hybrid HSE06; DD-r²SCAN, which is r²SCAN with a share of 1/ε∞ = 0.089 of unscreened exact exchange; the middle-range hybrid HISS; or plain r²SCAN, whose gap is too narrow. The cell has 216 sites, on r²SCAN's lattice, with a shifted 2×2×2 k-mesh and smooth cutoffs centred on 300 eV (HSE06 and HISS) and 330 eV (DD-r²SCAN and r²SCAN). Each charge's start came from a search of many sites, shapes and spins in r²SCAN and HSE06, on an earlier build. HSE06 relaxed those starts. To find two states that a downhill path joins, one charge's structure is then given the other charge and relaxed. Each method relaxed both states at those spins, and followed each along the line through the minima, with closed shells kept unpolarised. Lower electronic states were searched for at both minima's structures, and not at the other points. The points take a looser SCF tolerance than the default, which moved a test's energy by under 0.2 meV. Where the carrier leaves its orbital on the defect, the difference of the two curves is extended as a straight line. Levels have Kumagai and Oba's correction (Phys. Rev. B 89, 195205), and count from that method's own band edges. Cross-sections follow Alkauskas, Yan and Van de Walle (Phys. Rev. B 90, 075202), on each method's anharmonic curves. All take HSE06's electron–phonon coupling with the bands within 26 meV of the edge, uncorrected for the cell's charge, and a point charge's Sommerfeld factor at HSE06's harmonic mean mass. That analysis is by our own code. There is no spin–orbit coupling, dispersion term, vibrational entropy or narrowing of the gap by vibrations.", "lab_check": {"result": "This kind missed most of the marks that were set before it was compared with measurements. Only its levels passed. The figures are HSE06's, mostly for Si, Ge and GaN, and no gate oxide or silicon nitride was checked.", "levels": "Passed in HSE06 and DD-r²SCAN, and missed in the other two. 55 of 57 were found, and missed by 0.13 eV on average (10% of the gap), and by up to 0.67. DD-r²SCAN's missed by 0.13, HISS's by 0.18 and r²SCAN's by 0.28. Differences within a host missed by 0.14 eV, which is 90% of their mean size, though those over 0.2 eV had the right sign in 93% of pairs. The only three in oxides (Ga₂O₃ and ZnO) were all about 0.4 eV too shallow (34 to 71% of their depth). HSE06's gaps of GaN and AlN are 8% too narrow, and the other hybrids' 5 to 16% too wide. Oxides' gaps may be further off.", "relaxation_energies": "Missed. 20 were too large by 0.17 eV on average (53% of the measured mean), as an offset and not a factor, and the other hybrids' were larger still. In GaN about 0.07 eV of that comes from how the measured ones are defined. Changes within a host were good to 28%, and those over 0.1 eV had the right sign in 96% of pairs. Ten phonon energies were 37% too low, largely as they leave out the ions beyond the cell.", "light": "Missed. All 16 energies were too low, by 0.45 eV on average (17%; DD-r²SCAN's missed by 12% and HISS's by 11%) and by up to 1.3 in ZnO, though changes over 0.2 eV within a host all had the right sign. Ten widths in GaN were within 11% on average, but their order was unreliable.", "cross_sections": "Missed badly. 30 of 44 got a value. The 16 that release under three times their relaxation energy were off by a median factor of 10, and by up to 10⁵. The other 14 were off by a median factor of about 6,000, and by up to 10¹⁰ or more, nearly all too low, as were all 7 at attractive centres.", "barriers": "Missed. The cross-sections' own had a value for only 11, which missed by 0.02 eV on average, or as much as their size. Of the 16 classical barriers on the curves, 8 were under 0.1 eV, and the rest were 0.12 to 2.3 eV. So a high barrier or a small cross-section here doesn't show that the real capture is slow."}, "known_error": "A random sample, of 69 levels of 25 defects, was repeated in HSE06 in a cell about twice as large, at one k-point. In gaps over 2 eV the levels moved by 0.3% of the gap on average, the relaxation energies by 1.5% of their mean and the barriers by 5% of theirs. In narrower gaps those were 1.3%, 7% and 27%, the last mostly in a few cases. Cross-sections typically moved under twofold, but at worst by over 10⁵ (in Ge). By the later, fuller set of those repeats, about one in nine distances between the minima, and one in seven Huang–Rhys factors, moved by 10% or more. Searching 26 crossings in all coordinates changed their barriers by about 20% of their mean, and lowered 5 by over 0.1 eV. In a small cell, VASP's HSE06 repeated 172 sums of the two relaxation energies to 0.3% of their mean in the wider gaps, and to 0.5% in the narrower. In one more it ended in another electronic state, and was 55% higher. A barrier that rests on an extended curve is rough. Searching 61 defects again, with three times the random moves, found a lower state at 7 of their 183 stable charges (4%).", "definitions": "Q is the mass-weighted distance along the straight line from the higher charge's minimum (x = 0) to the lower's (x = 1). A charge's relaxation energy is its energy at the other's structure above its own minimum. Its phonon energy is from the cell's curvature along Q about that minimum, and its Huang–Rhys factor counts the phonons in its relaxation. A barrier on the curves is the least classical energy at which the two states meet, with the carrier at its band's edge. Tunnelling or a crossing off the line can make a real activation energy far lower, and a repulsive centre's field adds to it. Marcus's is (released − λ)²/4λ, for the mean relaxation energy λ, where the two are within twofold. A capture is inverted if it releases more than the final charge's relaxation energy. Light's energies are vertical ones, between the level and that band's edge. They're given where they lie in the gap and both charges keep the carrier on the defect, and don't show that it glows. A width is at half height, for a Gaussian. It takes one vibration along the line for all those in the cell, and so is narrower than they would give wherever soft and stiff ones both take part. A cross-section is for direct capture by many phonons alone, into one final structure, and is the coefficient over √(3kT/m), with the density-of-states mass. It leaves out capture through excited or hydrogen-like states, other vibrations, Auger capture and light, so a real one can be far larger. The carrier is taken to be in its band, though many oxides trap holes by themselves. A host's atom between the sites, with an empty site beside it, has sometimes just swung aside by about 1 Å, with its bonds whole. A small v is a vacancy.", "band_gap_eV": {"HSE06": 1.14, "DD-r²SCAN": 1.15, "HISS": 1.42, "r²SCAN": 0.77}, "level_above_valence_band_eV": {"HSE06": 0.61, "DD-r²SCAN": 0.54, "HISS": 0.87, "r²SCAN": 0.29}, "distance_between_the_minima_u½Å": {"HSE06": 0.69, "DD-r²SCAN": 0.79, "HISS": 0.64, "r²SCAN": 0.68}, "longest_move_of_an_atom_Å": {"HSE06": 0.04, "DD-r²SCAN": 0.04, "HISS": 0.04, "r²SCAN": 0.04}, "states": [{"charge": 2, "net_spin_μB": 0, "structure_in_HSE06": "One Sn lies on a 4-fold site of Si, with 3 Si at 2.53 Å and 1 S at 2.69 Å. One S lies on a 4-fold site of Si, with 3 Si at 2.38 Å and 1 Sn at 2.69 Å. Those two atoms are 2.69 Å apart.", "relaxation_energy_eV": {"HSE06": 0.03, "DD-r²SCAN": 0.04, "HISS": 0.04, "r²SCAN": 0.03}, "phonon_energy_meV": {"HSE06": 25, "DD-r²SCAN": 23, "HISS": 27, "r²SCAN": 25}, "Huang_Rhys_factor": {"HSE06": 1.4, "DD-r²SCAN": 1.7, "HISS": 1.3, "r²SCAN": 1.3}}, {"charge": 1, "net_spin_μB": 1, "structure_in_HSE06": "One Sn lies on a 4-fold site of Si, with 3 Si at 2.53 Å and 1 S at 2.66 Å. One S lies on a 4-fold site of Si, with 3 Si at 2.41 Å and 1 Sn at 2.66 Å. Those two atoms are 2.66 Å apart.", "relaxation_energy_eV": {"HSE06": 0.03, "DD-r²SCAN": 0.04, "HISS": 0.03, "r²SCAN": 0.03}, "phonon_energy_meV": {"HSE06": 23, "DD-r²SCAN": 22, "HISS": 25, "r²SCAN": 23}, "Huang_Rhys_factor": {"HSE06": 1.3, "DD-r²SCAN": 1.6, "HISS": 1.2, "r²SCAN": 1.3}}], "electron_capture": {"reaction": "S_Si–Sn_Si(+2) + e⁻ → S_Si–Sn_Si(+1)", "centre": "attractive", "energy_released_eV": {"HSE06": 0.53, "DD-r²SCAN": 0.61, "HISS": 0.54, "r²SCAN": 0.48}, "barrier_on_the_curves_eV": {"HSE06": "not found, as the level stops moving", "DD-r²SCAN": "not found, as the level stops moving", "HISS": "not found, as the level stops moving", "r²SCAN": "not found, as the level stops moving"}, "Marcus's_barrier_eV": {"HSE06": 1.91, "DD-r²SCAN": 2.16, "HISS": 1.99, "r²SCAN": 1.62}, "emitted_light_eV": {"HSE06": 0.5, "DD-r²SCAN": 0.57, "HISS": 0.51, "r²SCAN": 0.45}, "its_width_at_0_K_eV": {"HSE06": 0.06, "DD-r²SCAN": 0.06, "HISS": 0.06, "r²SCAN": 0.06}, "absorbed_light_that_frees_the_carrier_eV": {"HSE06": 0.56, "DD-r²SCAN": 0.65, "HISS": 0.58, "r²SCAN": 0.51}, "no_cross_section": "The curves give none."}, "hole_capture": {"reaction": "S_Si–Sn_Si(+1) + h⁺ → S_Si–Sn_Si(+2)", "centre": "repulsive", "energy_released_eV": {"HSE06": 0.61, "DD-r²SCAN": 0.54, "HISS": 0.87, "r²SCAN": 0.29}, "barrier_on_the_curves_eV": {"HSE06": 2.04, "DD-r²SCAN": 1.4, "HISS": "over 2.5", "r²SCAN": 0.4}, "Marcus's_barrier_eV": {"HSE06": "over 2.5", "DD-r²SCAN": 1.69, "HISS": "over 2.5", "r²SCAN": 0.54}, "emitted_light_eV": {"HSE06": 0.57, "DD-r²SCAN": 0.5, "HISS": 0.84, "r²SCAN": 0.26}, "its_width_at_0_K_eV": {"HSE06": 0.07, "DD-r²SCAN": 0.07, "HISS": 0.07, "r²SCAN": 0.07}, "absorbed_light_that_frees_the_carrier_eV": {"HSE06": 0.64, "DD-r²SCAN": 0.58, "HISS": 0.9, "r²SCAN": 0.32}, "doubts_on_the_cross_section": "In HSE06 the capture releases over three times its relaxation energy, where one vibration gives far too little, and other routes usually take over.", "direct_multiphonon_cross_section_at_300_K_cm²": {"HSE06": "under 1e-24", "DD-r²SCAN": "under 1e-24", "HISS": "under 1e-24", "r²SCAN": 1.7e-21}, "in_HSE06": {"coupling_eV_per_u½Å": 0.0023, "coupling_taken_at": "S_Si–Sn_Si(+2)", "Sommerfeld_factor_at_300_K": 0.042}}, "agreement_between_methods": {"the_level_lies": {"in the gap's upper half": "HSE06 and HISS", "in the gap's lower half": "DD-r²SCAN and r²SCAN"}, "the_electron's_capture_is": {"inverted": "HSE06, DD-r²SCAN, HISS and r²SCAN"}, "the_hole's_capture_is": {"inverted": "HSE06, DD-r²SCAN, HISS and r²SCAN"}, "range_of_λ_among_the_hybrids_as_percent_of_its_mean": 15}, "atoms_in_HSE06": {"orbital_that_takes_the_carrier": "By Löwdin's projections at x = 0.5 and one k-point, which can make like atoms differ, it has 13% on Si1 (mostly p), 13% on Si3 (mostly p), 11% on Sn1 (mostly p), 10% on Si2 (mostly p) and 10% on S1 (mostly s), and 14% on the half of the atoms that is furthest from the defect.", "bonds_and_near_distances_that_change_most_Å_from_+2_to_+1": ["Si1–S1 2.380 → 2.411", "Si2–S1 2.380 → 2.410", "Si3–S1 2.380 → 2.409", "Sn1–S1 2.686 → 2.662", "Si1–Si8 2.369 → 2.350", "Si1–Si7 2.369 → 2.350"], "columns": "atom | place at x = 0, in Å from the defect's middle | move to x = 1, in Å | moments at x = 0 and 1, in μB", "nearest_atoms": ["Sn1 | 0.78 0.78 -0.78 | -0.02 -0.02 0.02 | 0.00 0.07", "S1 | -0.78 -0.78 0.78 | -0.01 -0.01 0.01 | 0.00 0.06", "Si1 | -2.09 -2.09 -0.71 | -0.01 -0.01 -0.03 | 0.00 0.10", "Si2 | 0.71 -2.09 2.09 | 0.03 -0.01 0.01 | 0.00 0.10", "Si3 | -2.09 0.71 2.09 | -0.01 0.03 0.01 | 0.00 0.10", "Si4 | 2.16 -0.83 -2.16 | -0.01 0.01 0.01 | 0.00 0.01", "Si5 | 2.16 2.16 0.83 | -0.01 -0.01 -0.01 | 0.00 0.01", "Si6 | -0.83 2.16 -2.16 | 0.01 -0.01 0.01 | 0.00 0.01", "Si7 | -0.64 -3.40 -2.04 | -0.01 0.00 -0.01 | 0.00 0.02", "Si8 | -3.40 -0.64 -2.04 | 0.00 -0.01 -0.01 | 0.00 0.02"]}, "curves_in_HSE06": {"columns": "x | Q in u½Å | the cell's energy in eV above its own minimum, of S_Si–Sn_Si(+2) | of S_Si–Sn_Si(+1). Brackets mark a point that the curve leaves out, as one charge's electrons are changing their state there or before it, and a dash one that wasn't obtained.", "points": ["-8.45 | -5.81 | 2.608 | –", "-6.26 | -4.30 | 1.407 | (1.601)", "-4.13 | -2.84 | 0.605 | 0.788", "-2.01 | -1.38 | 0.142 | 0.272", "0.00 | 0.00 | 0.000 | 0.031", "0.25 | 0.17 | 0.002 | 0.017", "0.50 | 0.34 | 0.009 | 0.008", "0.75 | 0.52 | 0.019 | 0.002", "1.00 | 0.69 | 0.034 | 0.000", "3.12 | 2.15 | 0.332 | 0.142", "5.35 | 3.68 | 0.964 | 0.606", "7.57 | 5.21 | 1.923 | 1.403", "9.91 | 6.81 | 3.275 | 2.602"]}, "host_crystal": {"primitive_cell_Å": ["0.0000 2.7221 -2.7221", "-2.7221 -2.7221 0.0000", "0.0000 2.7221 2.7221"], "supercell_matrix": [[-3, -6, -3], [-3, 0, 3], [-3, 0, -3]], "nearest_image_Å": 16.3, "means_over_directions_in_HSE06": {"optical_permittivity": 11.22, "static_permittivity": 11.2}, "masses_of_one_band_and_valley_in_HSE06": {"electron": {"density_of_states": 0.32, "harmonic_mean": 0.26}, "hole": {"density_of_states": 0.57, "harmonic_mean": 0.22}}}, "notes_on_the_results": {"notes_with_values_in_HSE06_unless_they_name_another_method": ["In HSE06, DD-r²SCAN, HISS and r²SCAN the level stops moving along the line before it reaches the conduction band. An excited state, which an extended curve may follow, or other motions could still take it there, so this doesn't show that electrons are captured slowly."]}, "run_times": ["HSE06 relaxation and search for lower electronic states in our DFT code, 3 runs (216 atoms): 25 to 32 s each on one H200.", "HSE06 in our DFT code: both charges' relaxations, the points of both curves, and the searches for lower electronic states (216 atoms): 262 s on one H100.", "HSE06 relaxation of the perfect supercell, and band edges in the primitive cell, in our DFT code (216 atoms): 23 s on one H200.", "HSE06 electron–phonon couplings with the band edges in our DFT code (216 atoms): 228 s on one H100.", "DD-r²SCAN in our DFT code: both charges' relaxations, the points of both curves, and the searches for lower electronic states (216 atoms): 376 s on one H100.", "DD-r²SCAN relaxation of the perfect supercell, and band edges in the primitive cell, in our DFT code (216 atoms): 18 s on one H200.", "HISS in our DFT code: both charges' relaxations, the points of both curves, and the searches for lower electronic states (216 atoms): 337 s on one H100.", "HISS relaxation of the perfect supercell, and band edges in the primitive cell, in our DFT code (216 atoms): 29 s on one H100.", "r²SCAN in our DFT code: both charges' relaxations, the points of both curves, and the searches for lower electronic states (216 atoms): 2,459 s on 32 vCPUs (Intel Xeon).", "r²SCAN relaxation of the perfect supercell, and band edges in the primitive cell, in our DFT code (216 atoms): 31 s on 32 vCPUs (AMD EPYC)."]}